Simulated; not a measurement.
{"formula": "ThTiO4", "space_group": "I4_1/amd", "property": "spin–orbit splittings at the band edges", "method": {"name": "r²SCAN with spin–orbit coupling", "program": "dft", "known_error": "In our tests on 11 semiconductors with no atom heavier than tellurium, r²SCAN's split-off energies were typically 5% under the measured ones (in Carrier and Wei, arXiv:cond-mat/0403409), while its gaps are usually too narrow, and its spin splittings have had only one test against measurement (Sakano et al., arXiv:1205.3005)."}, "notes": ["The bands, and so the gap, were made self-consistent with spin–orbit coupling, with no atom moved.", "The crystal has an inversion, which with time reversal keeps every level twofold, so no band's spins are split.", "Coordinates of k are in the reciprocal axes of the conventional cell.", "The remaining notes are on the crystal's structure and ground state.", "In a wide-gap oxide of Ti, V, Nb, Ta, Mo or W, the gap in r²SCAN is typically 0 to 15% below the measured edge of absorption, by our tests."], "structure": {"origin_choice": 2, "cell": {"a": 7.319, "c": 6.678}, "sites": [["Th", "4a", 0, 0.75, 0.125], ["Ti", "4b", 0, 0.25, 0.375], ["O", "16h", 0, 0.0669, 0.1918]], "relaxed_in": "r²SCAN", "starting_structure": "a calculated one, made by putting other elements into a structure from the Materials Project or the Crystallography Open Database and relaxing it with the learned potential PET-OMat"}, "values": {"r²SCAN_gap_without_the_coupling_eV": 4.33, "r²SCAN_gap_with_the_coupling_eV": 4.24, "valence_top_at": "near k = (0.01, 0, 0.36)", "conduction_bottom_at": "Γ", "valence_spin_splitting_meV": 0, "valence_spin_splitting_coefficient_α_eV_Å": 0, "conduction_spin_splitting_meV": 0, "conduction_spin_splitting_coefficient_α_eV_Å": 0}, "ground_state": {"method": "r²SCAN", "program": "dft", "energy_above_hull_meV_per_atom": 33, "magnetic_order": "none"}, "notes_on_the_results": {"notes": ["Without the coupling, neither edge is a threefold level that lies clear of the other bands, so no split-off energy is given."]}, "run_times": {"this_property": ["r²SCAN+SOC single point with band energies (12 atoms, 4×4×4 k-mesh, with a search for the band edges over many further k-points): 5 s on 16 vCPUs (AMD EPYC)."]}}